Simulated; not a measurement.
{"formula": "HfV2Ni4As4", "space_group": "Pm", "property": "relaxed structure and formation energy", "method": {"name": "r²SCAN", "program": "dft", "known_error": "On magnetic metals in our tests, it missed measured formation enthalpies by 0.08 eV per atom and volumes by 2% on average. Its competing phases and elements may have used any of our builds. Put on one zero, their energies agreed within 0.13 meV per atom in nine of ten, but about one magnetic run in fifty ended in another state."}, "notes": ["A learned potential took the relaxation's first steps, and DFT finished it. No distortion of lower symmetry was looked for, except any that an order of spins or orbitals brings, so the crystal may be unstable against one.", "The values with spin–orbit coupling rest on a further run, with no atom moved and the spins started along c. All the others leave it out.", "The hull is built from a list of measured and predicted phases of these elements, in the same method. Most of those were relaxed by a learned potential and then loosely by DFT, which in a few left the potential's cell as it was.", "In our tests the cohesive energies of 22 transition metals missed by 0.4 eV per atom on average, and a compound carries its elements' errors in proportion.", "The states at the Fermi level are averaged over about 0.1 eV.", "A label such as V1 counts that element's sites, in the structure's order.", "Our list of phases has no other structure of this formula, so none was compared.", "r²SCAN can give a metal moments that are too large, or that the real one lacks, and can choose the wrong order."], "structure": {"cell": {"a": 6.105, "b": 3.742, "c": 7.026, "beta": 90.55}, "sites": [["Hf", "1a", 0, 0, 0], ["V", "1b", 0.064, 0.5, 0.3694], ["V", "1b", 0.5455, 0.5, 0.497], ["Ni", "1a", 0.3707, 0, 0.2488], ["Ni", "1a", 0.8879, 0, 0.6259], ["Ni", "1b", 0.156, 0.5, 0.7414], ["Ni", "1b", 0.6834, 0.5, 0.1232], ["As", "1a", 0.2762, 0, 0.576], ["As", "1a", 0.759, 0, 0.3174], ["As", "1b", 0.3087, 0.5, 0.0594], ["As", "1b", 0.7546, 0.5, 0.7964]], "relaxed_in": "r²SCAN", "before_relaxation": {"source": "a calculated one from the Open Quantum Materials Database", "space_group": "Pm", "cell": {"a": 6.065, "b": 3.729, "c": 7.116, "beta": 90.72}, "sites": [["Hf", "1a", 0, 0, 0], ["V", "1b", 0.0728, 0.5, 0.3671], ["V", "1b", 0.5535, 0.5, 0.4943], ["Ni", "1a", 0.3828, 0, 0.2475], ["Ni", "1a", 0.8958, 0, 0.6272], ["Ni", "1b", 0.1608, 0.5, 0.7415], ["Ni", "1b", 0.6876, 0.5, 0.1236], ["As", "1a", 0.2881, 0, 0.5725], ["As", "1a", 0.7725, 0, 0.3212], ["As", "1b", 0.3095, 0.5, 0.0592], ["As", "1b", 0.7493, 0.5, 0.7941]]}}, "values": {"formation_energy_eV_per_atom": -0.585, "energy_above_hull_meV_per_atom": 0, "cohesive_energy_eV_per_atom": 4.75, "band_gap_eV": 0.0, "states_at_fermi_level_per_eV_per_atom": 0.34, "unenhanced_sommerfeld_coefficient_mJ_per_K2_per_mol_of_atoms": 0.81, "density_g_per_cm3": 8.43, "volume_Å3_per_atom": 14.59, "magnetic_order": "antiferromagnetic", "kind_of_order_is_decided_in_this_method": true, "net_moment_μB_per_formula_unit": 0.0, "formation_energy_with_spin_orbit_eV_per_atom": -0.585, "band_gap_with_spin_orbit_eV": 0.0, "states_at_fermi_level_with_spin_orbit_per_eV_per_atom": 0.35, "dimensions_of_bonding": 3, "is_polar": true, "nearest_neighbours_Å": {"Ni–As": 2.3, "V–As": 2.45, "Hf–As": 2.68}, "neighbours": {"Hf": "5 As (1 at 2.68, 2 at 2.69 and 2 at 2.78 Å), 6 Ni at 2.71 to 2.85 Å and 2 V at 3.22 Å [1 more As at 3.44 Å]", "V1": "5 As (1 at 2.65, 2 at 2.66 and 2 at 2.69 Å), 6 Ni at 2.67 to 2.88 Å, 2 V at 3.07 and 3.30 Å and 2 Hf at 3.22 Å [1 more As at 3.56 Å]", "V2": "5 As (1 at 2.45, 2 at 2.55 and 2 at 2.61 Å), 6 Ni at 2.76 to 2.95 Å and 2 V at 3.07 and 3.30 Å [1 more As at 3.39 Å]", "Ni1 and Ni2": "4 As at 2.30 to 2.41 Å, 4 V at 2.76 to 2.94 Å, 2 Ni at 2.61 to 2.82 Å and 1 Hf at 2.71 to 2.85 Å", "Ni3": "4 As (2 at 2.33, 1 at 2.41 and 1 at 2.48 Å), 2 Ni at 2.61 Å, 2 V at 2.67 and 2.95 Å and 2 Hf at 2.78 Å [NiAs₄ tetrahedron, angles 103 to 113°]", "Ni4": "4 As (1 at 2.33, 1 at 2.34 and 2 at 2.36 Å), 2 V at 2.77 and 2.88 Å, 2 Ni at 2.82 Å and 2 Hf at 2.83 Å", "As1": "4 Ni (2 at 2.33, 1 at 2.38 and 1 at 2.40 Å) and 4 V (2 at 2.55 and 2 at 2.69 Å)", "As2": "4 Ni (1 at 2.30, 2 at 2.36 and 1 at 2.41 Å), 4 V (2 at 2.61 and 2 at 2.66 Å) and 1 Hf at 2.68 Å", "As3": "4 Ni (3 at 2.33 and 1 at 2.41 Å), 1 V at 2.65 Å and 2 Hf at 2.69 Å", "As4": "4 Ni (1 at 2.34, 2 at 2.37 and 1 at 2.48 Å), 1 V at 2.45 Å and 2 Hf at 2.78 Å"}, "shortest_distances_of_other_pairs_Å": {"Hf–Hf": 3.74}, "lowest_mixture_of_other_formulas": [{"formula": "V3Ni4As4", "space_group": "Pm", "share_of_atoms": 0.556, "formation_energy_eV_per_atom": -0.477, "structure_is_from": "OQMD"}, {"formula": "Hf2Ni3As3", "space_group": "Pnma", "share_of_atoms": 0.242, "formation_energy_eV_per_atom": -0.76, "structure_is_from": "the Materials Project"}, {"formula": "Hf3Ni7As4", "space_group": "C2/m", "share_of_atoms": 0.141, "formation_energy_eV_per_atom": -0.669, "structure_is_by_analogy": true}, {"formula": "VAs", "space_group": "Cmcm", "share_of_atoms": 0.061, "formation_energy_eV_per_atom": -0.658, "structure_is_from": "the Materials Project"}], "energy_above_that_mixture_meV_per_atom": -2}, "notes_on_the_results": {"notes": ["Through its 5 As, Hf shares edges with 2 Hf, 2 V and 6 Ni, and corners with 4 V and 8 Ni. Through its 5 As, V1 shares edges with 2 Hf, 4 V and 6 Ni, and corners with 4 V (V–As–V 134 to 142°) and 8 Ni. Through its 5 As, V2 shares edges with 4 V and 6 Ni, and corners with 4 Hf, 4 V (V–As–V 134 to 142°) and 8 Ni. Through their 4 As, Ni1 and Ni2 each share edges with 1 Hf, 4 V and 2 Ni, and corners with 3 Hf, 2 V and 8 Ni (Ni–As–Ni 104 to 128°). Through its 4 As, Ni3 shares edges with 2 Hf, 2 V and 2 Ni, and corners with 6 V and 8 Ni (Ni–As–Ni 107 to 126°). Through its 4 As, Ni4 shares edges with 2 Hf, 2 V and 2 Ni, and corners with 2 Hf, 6 V and 8 Ni (Ni–As–Ni 105 to 128°).", "The formation energy is relative to hcp Hf, bcc V, ferromagnetic fcc Ni and black As (not its usual form)."]}, "run_times": {"relaxation_and_ground_state": ["The learned potential PET-OMat, first guess at the structure, which DFT may not use (11 atoms): 7 s on 4 vCPUs (AMD EPYC).", "r²SCAN single point, 2 runs (11 atoms): 28 s (60 k-points, spin-polarised) and 36 s (280 k-points, light settings) on 4 vCPUs (AMD EPYC).", "r²SCAN single point, 21 runs (spin-polarised): from 16 s (11 atoms, 280 k-points, light settings) to 1.8 min (22 atoms, 288 k-points) on 16 vCPUs (AMD EPYC), summing to 14 min.", "r²SCAN relaxation, 2 runs (spin-polarised, 6 steps): 39 s (11 atoms, 240 k-points) and 99 s (22 atoms, 120 k-points) on 16 vCPUs (AMD EPYC).", "r²SCAN single point with band energies (22 atoms, 288 k-points, bands at 229 k-points, spin-polarised): 3.8 min on 16 vCPUs (AMD EPYC).", "r²SCAN single point with density of states (22 atoms, 60 k-points, 480-point k-mesh for the density of states, spin-polarised): 94 s on 16 vCPUs (AMD EPYC).", "r²SCAN+SOC single point with density of states (22 atoms, 60 k-points, 480-point k-mesh for the density of states): 3.1 min on 16 vCPUs (AMD EPYC).", "Together these used 6.8 vCPU-hours."]}}